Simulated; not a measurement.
{"formula": "Sr3UO6", "space_group": "P2_1/c", "property": "elastic stiffness", "method": {"name": "r²SCAN, from the stresses under strains of about 1% with the atoms relaxed, at 0 K", "program": "dft", "known_error": "In our tests of r²SCAN on semiconductors and insulators without moments, the bulk modulus was typically 6% from the measured one (167 crystals), and the shear modulus 4%, mostly too high (57)."}, "notes": ["The constants are the independent ones, in Voigt's notation, with x along a and y in the plane of a and b.", "The first three moduli are a polycrystal's, as Hill's means of Reuss's and Voigt's bounds, and they give the sound speeds and the Debye temperature. The hydrostatic bulk modulus is a single crystal's, in the limit of zero pressure. The minimum conductivity is Cahill's estimate of what vibrations alone would carry in the same solid fully disordered, at high temperature, and isn't the crystal's.", "An elastically stable crystal can still have unstable vibrations.", "The values leave out spin–orbit coupling.", "The remaining notes are on the crystal's structure and ground state.", "A real form can lie above another if it is made at high pressure or temperature. DFT can also misrank two forms, as r²SCAN puts rutile above anatase, and hcp Co above bcc.", "Where empty 5f levels set the gap, that in r²SCAN can be far narrower than a hybrid functional's, and we haven't tested it against measurement.", "With spin–orbit coupling a gap in r²SCAN is usually too narrow, so it needn't be nearer the real one than the gap without."], "caution": "The crystal's structure or ground state is in some doubt; see the notes after the results.", "structure": {"cell": {"a": 6.007, "b": 6.238, "c": 10.477, "beta": 124.59}, "sites": [["Sr", "2a", 0, 0, 0], ["Sr", "4e", 0.2288, 0.0508, 0.744], ["U", "2d", 0.5, 0, 0.5], ["O", "4e", 0.1671, 0.1768, 0.4487], ["O", "4e", 0.2505, 0.7264, 0.4243], ["O", "4e", 0.3935, 0.061, 0.2749]], "relaxed_in": "r²SCAN", "starting_structure": "a measured one from the Crystallography Open Database"}, "values": {"bulk_modulus_GPa": 102, "shear_modulus_GPa": 45.1, "young_modulus_GPa": 118, "poisson_ratio": 0.31, "elastically_stable": true, "elastic_constants_GPa": {"C11": 168, "C12": 79.3, "C13": 67.0, "C22": 180, "C23": 65.2, "C33": 150, "C44": 49.6, "C55": 43.3, "C66": 42.4, "C15": -2.3, "C25": -11.3, "C35": 14.2, "C46": -5.3}, "density_g_per_cm3": 6.13, "hydrostatic_bulk_modulus_GPa": 101, "bulk_modulus_bounds_GPa": [101, 102], "shear_modulus_bounds_GPa": [44.1, 46.1], "universal_anisotropy_index": 0.24, "bulk_over_shear_modulus": 2.25, "young_moduli_along_x_y_z_GPa": [122, 128, 108], "linear_compressibilities_along_x_y_z_per_TPa": [2.99, 2.67, 4.23], "longitudinal_sound_speed_km_per_s": 5.14, "transverse_sound_speed_km_per_s": 2.71, "mean_sound_speed_km_per_s": 3.03, "debye_temperature_K": 357, "minimum_lattice_thermal_conductivity_W_per_m_K": 0.92}, "ground_state": {"method": "r²SCAN", "program": "dft", "energy_above_hull_meV_per_atom": 6, "magnetic_order": "none"}, "notes_on_the_results": {"notes": ["The remaining notes are on the crystal's structure and ground state.", "The crystal lies 6 meV per atom above another structure of this formula, one built by analogy with a form of Ca₃UO₆, in space group R-3."]}, "run_times": {"this_property": ["r²SCAN relaxation in a fixed cell for the elastic constants, 9 runs (20 atoms, 60 k-points): from 30 s (4 steps) to 71 s (7 steps) on 16 vCPUs (AMD EPYC), summing to 8.4 min."]}}